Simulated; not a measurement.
{"formula": "Cs2RbVOF5", "space_group": "I4mm", "property": "band gap", "method": {"name": "HSE06, without phonons or spin–orbit coupling", "program": "dft", "known_error": "In our tests on seven magnetic oxides of Ti or V, HSE06's gap was 0.9 to 2.2 eV wider than the measured one."}, "notes": ["Excitations within a partly filled d shell can absorb light far below this gap.", "Coordinates of k are in the reciprocal axes of the conventional cell.", "The remaining notes are on the crystal's structure and ground state.", "r²SCAN+U can choose the wrong magnetic order, or give one to a crystal that really has none.", "A U can give moments to a compound with one d electron that really has none, as it does the metal SrVO₃, and VO₂, whose ions really pair."], "caution": "The crystal's structure or ground state is in some doubt; see the notes after the results.", "values": {"band_gap_eV": 4.16, "gap_type": "direct", "valence_top_at": "zone-boundary point k = (0.5, 0.5, 0)", "conduction_bottom_at": "zone-boundary point k = (0.5, 0.5, 0)", "least_direct_gap_eV": 4.16, "sizes_of_the_largest_moments_within_atomic_spheres_μB": {"V": 0.74}}, "structure": {"cell": {"a": 6.515, "c": 9.13}, "sites": [["Cs", "4b", 0, 0.5, 0], ["Rb", "2a", 0, 0, 0.2497], ["V", "2a", 0, 0, 0.7626], ["O", "2a", 0, 0, 0.9427], ["F", "2a", 0, 0, 0.541], ["F", "8c", 0.2097, 0.2097, 0.7395]], "relaxed_in": "r²SCAN+U (U = 1 eV on V)", "starting_structure": "a calculated one from the Open Quantum Materials Database"}, "ground_state": {"method": "r²SCAN+U", "program": "dft", "energy_above_hull_meV_per_atom": 0, "band_gap_eV": 2.33, "magnetic_order": "ferromagnetic", "kind_of_order_is_decided_in_this_method": false}, "notes_on_the_results": {"notes": ["Both edges belong to the majority spin.", "The remaining notes are on the crystal's structure and ground state.", "The magnetic order is undecided, since the lowest states are too close to rank with confidence.", "The gap depends on the order: in r²SCAN+U and on the same k-points, another state, with opposed spins and no net moment, has a gap that is 0.08 eV wider."]}, "run_times": {"this_property": ["HSE06 single point with band energies (10 atoms, 75 k-points, bands at 4 k-points, spin-polarised): 52 s on 16 vCPUs (Intel Xeon)."]}}